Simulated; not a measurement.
{"formula": "Mg2Rh5GaP2", "space_group": "P4/mbm", "property": "electric field gradients and quadrupole couplings", "method": {"name": "r²SCAN", "program": "dft", "known_error": "In our tests on 74 crystals, 83 quadrupole couplings of various elements lay typically 10% from the measured ones, and within 25% four times in five, though small ones can be far off."}, "notes": ["The gradients are for atoms at rest. Vzz is the tensor's principal value of largest size. A coupling is the size of eQVzz/h, for the isotope's tabulated quadrupole moment Q (Stone, IAEA, INDC(NDS)-0833, 2021). A site's number counts its element's sites in the structure's order."], "caution": "Some of these results are doubtful; see the notes after them.", "values": {"sites": {"Mg": {"Vzz_1e21_V_per_m2": 0.86, "asymmetry": 0.48, "isotope": "25Mg", "quadrupole_coupling_size_MHz": 4.16, "highest_NQR_line_MHz": 1.2}, "Rh1": {"Vzz_1e21_V_per_m2": 2.72, "asymmetry": 0.51}, "Rh2": {"Vzz_1e21_V_per_m2": 5.22, "asymmetry": 0.64}, "Ga": {"Vzz_1e21_V_per_m2": 0.38, "asymmetry": 0.0, "Vzz_axis": "along c", "isotope": "69Ga", "quadrupole_coupling_size_MHz": 1.59, "highest_NQR_line_MHz": 0.796}, "P": {"Vzz_1e21_V_per_m2": -3.1, "asymmetry": 0.32}}}, "structure": {"cell": {"a": 9.303, "c": 3.324}, "sites": [["Mg", "4g", 0.1717, 0.6717, 0], ["Rh", "2c", 0, 0.5, 0.5], ["Rh", "8j", 0.0734, 0.2092, 0.5], ["Ga", "2a", 0, 0, 0], ["P", "4g", 0.3704, 0.8704, 0]], "relaxed_in": "r²SCAN", "starting_structure": "a calculated one from the Alexandria database"}, "ground_state": {"method": "r²SCAN", "program": "dft", "energy_above_hull_meV_per_atom": 42, "magnetic_order": "none"}, "notes_on_the_results": {"notes": ["At Ga, a coarser mesh of k-points changes the gradient by 11%.", "By Löwdin's projections, Ga's p orbital along the axis of Vzz holds 0.77 electrons, and the two across it 0.87 each on average. These counts move charge from anions to cations, so they compare only between sites with like neighbours, and to about 0.03 electron. In our tests an imbalance of under 0.2 electron followed the gradient poorly.", "At Mg, Rh1, Rh2 and P, a coarser mesh of k-points may change the gradient by up to a quarter, or by 0.04 × 10²¹ V/m² where it is small."]}, "run_times": {"this_property": ["r²SCAN single point with electric field gradients, 2 runs (20 atoms): 16 s (324 k-points) and 26 s (640 k-points) on 16 vCPUs (Intel Xeon).", "r²SCAN single point (20 atoms, 324 k-points): 25 s on 16 vCPUs (Intel Xeon).", "Together these used 18 vCPU-minutes."]}}